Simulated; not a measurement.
{"formula": "Y4CoSe3", "space_group": "P2/c", "property": "magnetic ordering temperature, exchange couplings and magnons", "method": {"name": "r²SCAN linear response, with a classical Monte Carlo", "program": "The DFT code and UppASD 6.0.2"}, "notes": ["The spins are turned slightly, with all the electrons free to relax, and the energy is mapped on E = −Σ J e·e over pairs of unit vectors, so a positive J favours parallel spins.", "The Curie–Weiss temperature is much rougher than an ordering temperature, and can have the wrong sign where couplings compete.", "A coupling's neighbours are the number of such pairs that an atom of its first site has, on average.", "With the same couplings, quantum spins S would have mean-field and Curie–Weiss temperatures (S + 1)/S times as large as these classical ones.", "An element's sites are numbered as they come in the structure.", "The remaining notes are on the crystal's structure and ground state.", "r²SCAN can choose the wrong magnetic order, or give one to a crystal that really has none."], "caution": "Some of these results are doubtful; see the notes after them.", "structure": {"cell": {"a": 7.192, "b": 8.21, "c": 6.949, "beta": 109.28}, "sites": [["Y", "4g", 0.2221, 0.1142, 0.0023], ["Y", "4g", 0.2311, 0.346, 0.4769], ["Co", "2e", 0, 0.1196, 0.25], ["Se", "2e", 0, 0.6151, 0.25], ["Se", "2f", 0.5, 0.3849, 0.25], ["Se", "2f", 0.5, 0.875, 0.25]], "relaxed_in": "r²SCAN", "starting_structure": "a calculated one from the Alexandria database"}, "values": {"neel_temperature_K": 225, "mean_field_temperature_K": 373, "curie_weiss_temperature_K": -279, "model_keeps_the_order": true, "magnon_bandwidth_meV": 391, "fastest_magnon_speed_km_per_s": 210, "slowest_magnon_speed_km_per_s": 86, "mean_spins_by_hirshfeld_partitioning_μB": {"Co": 0.56}, "chief_couplings": [{"pair": "Co–Co", "distance_Å": 3.99, "neighbours": 2, "spins": "opposed", "J_meV": -31.3}, {"pair": "Co–Co", "distance_Å": 6.95, "neighbours": 2, "spins": "parallel", "J_meV": 5.4}, {"pair": "Co–Co", "distance_Å": 8.19, "neighbours": 2, "spins": "opposed", "J_meV": -5.7}, {"pair": "Co–Co", "distance_Å": 8.21, "neighbours": 2, "spins": "opposed", "J_meV": -4.4}]}, "ground_state": {"method": "r²SCAN", "program": "dft", "energy_above_hull_meV_per_atom": 30, "magnetic_order": "antiferromagnetic"}, "notes_on_the_results": {"notes": ["In this calculation it is an insulator, with a gap of 0.33 eV. That is judged on a k-mesh, between whose points so narrow a gap may close. The moment on Y2 (0.38 μB) counts as induced, and not as a spin. Induced moments are by Hirshfeld's partitioning. The spins of Co are given the atoms' own moments, by Hirshfeld's partitioning, since the DFT code's figure for the moment that turns with each is much smaller, or of the other sign. The magnons depend on that choice, and are rough.", "All of one atom's couplings add up to: Co +96.3 meV. In such a sum each counts as positive where it favours this order. The model fades them out between 7 and 14 Å, and each sum is of the faded ones, though the chief couplings are given whole. In the model, parallel spins lie 84 meV per spin above this order, with the structure held.", "In the model this order is stable against every small turn, so no spiral, canting or other order lies lower.", "The magnons are from linear spin-wave theory without anisotropy. The highest magnons lie above this calculation's gap of about 0.33 eV, though the theory assumes that they lie far below the electrons' own excitations. So their bandwidth may be far too high.", "The response is on a k-mesh of 36 points, with a smearing of 0.05 eV.", "The remaining notes are on the crystal's structure and ground state.", "Calculated moments can open a gap as narrow as this crystal's in one that is really a metal, as r²SCAN's do in TaSe₂, though a real gap may also be wider."]}, "run_times": {"this_property": ["r²SCAN single point (32 atoms, 24 k-points, spin-polarised, light settings): 13 s on 16 vCPUs (AMD EPYC).", "r²SCAN single point with exchange couplings (32 atoms, 36 k-points, spin-polarised): 17 min on 16 vCPUs (Intel Xeon).", "UppASD, classical Heisenberg Monte Carlo temperature scan with the model's ground state and spin waves (4 spins and 112 couplings per cell, supercells of some thousands of spins): 96 s on 2 vCPUs (AMD EPYC).", "Together these used 4.6 vCPU-hours."]}}